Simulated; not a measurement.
{"title": "Selective deposition: InCp [(cyclopentadienyl)indium] on a layer of the inhibitor SiMe₃(NMe₂) [(dimethylamino)trimethylsilane] on amorphous SiO₂ with 4.1 OH per nm²", "layer": {"each_molecule_binds_by": "SiMe₃(NMe₂) + H* → SiC₃H₉* + C₂H₇N", "molecules_in_the_full_cell": 4, "molecules_per_nm2": 2.8, "note": "The layer is taken as given here, whether or not it would form and last at a process's temperature."}, "notation": "A star marks what is bound to the surface, and an inhibitor's group is written as its formula in square brackets.", "series": [{"series": "Selective deposition: InCp [(cyclopentadienyl)indium] on a layer of SiMe₃(NMe₂) [(dimethylamino)trimethylsilane] on each surface", "what_changes": "the surface"}, {"series": "Selective deposition: each precursor on a layer of SiMe₃(NMe₂) [(dimethylamino)trimethylsilane] on amorphous SiO₂ with 4.1 OH per nm²", "what_changes": "the precursor"}, {"series": "Selective deposition: InCp [(cyclopentadienyl)indium] on a layer of each inhibitor on amorphous SiO₂ with 4.1 OH per nm²", "what_changes": "the inhibitor"}], "method": {"slab": "The slab was cut from a glass that the learned potential PET-MAD-S 1.6 quenched from the melt, and that r²SCAN+rVV10 relaxed to zero stress. Its lower part is held, and the cut bonds there are capped with H or OH. That potential chose which silanols to condense, and annealed the top, and r²SCAN+rVV10 then chose among several forms. Learned potentials proposed the layer's packing. For this record DFT relaxed all but the 34 held atoms of the slab's 149 (Si₃₃C₁₂H₄₄O₆₀), in a periodic cell of 12.05 by 12.04 Å at 91° (1.45 nm²) that is 30 Å high. Those atoms and that height are the full layer's.", "dft": "Plane-wave PAW DFT, with a cutoff of 540 eV (around which the plane waves fade out), the Γ point alone, Gaussian smearing of 0.01 eV and a dipole correction. Each gas is one molecule in a box, at the same cutoff. Structures were converged on r²SCAN+rVV10's own forces, to 0.05 eV/Å, or at worst 0.1, unless a doubt says otherwise, by our optimiser, in which a learned potential only chooses the next point. Each energy is then a single point with a search for lower electronic states, magnetic ones included. The values in HSE06-D3(BJ), optB88-vdW, rev-vdW-DF2 and ωB97M-V are such single points on r²SCAN+rVV10's structures, and not those methods' own minima or saddles.", "search": "The structures were proposed by the potential PET-MAD (PET-MAD-S 1.6, learned from r²SCAN without spin), with D3(BJ) added. For binding, the whole precursor was dropped on the layer from up to 32 starts, and the lowest were briefly annealed with the layer. A reaction's own start counts as bound too, unless the potential's way in to it has a hump that would hinder it. A lower start behind such a hump is noted, or listed as a reaction if it binds by over 1.8 eV. Each search's energies count from the lowest, in DFT, of a few forms of the layer alone, among them any lower one that it had itself made. These reactions were searched, unless a note says otherwise: the sort that is fastest on the clean face and up to two others, at the roomiest places that the layer leaves, and the likeliest of a few sorts of attack on the inhibitor. For each, the precursor was lowered into the layer from up to 32 starts, held with its bonds half made, and annealed. The lowest structures were climbed to saddles, or scanned along those bonds. Where the top was low, the precursor was also drawn back out by stages, to look for a higher point on its way in. DFT then converged the best path's top and its products, but didn't follow the path between them. A saddle has a negative curvature in DFT along the reacting bonds, and may have soft unstable motions besides. Where none was reached, the top is a structure that springs held, without the springs' energy, which can lie above or below the true saddle. Where the way in has a top too, the values are for the one whose free energy at 500 K is estimated to be higher, and each rate takes whichever is higher by its own method and temperature. A second learned potential also annealed some of the best structures, and its structure is used where DFT found that clearly lower. A lower pose or path, or another reaction altogether, may exist.", "states": "All of these are r²SCAN+rVV10's, unless a key names another method. An atom's number is its place in the cell, and a bonded neighbour is any atom within about 1.3 times the sum of the covalent radii, which at a saddle can be a mere contact. Energies count from the surface before the step, with any arriving gas far away. A slab's gap and edges are those of the whole thin slab at its k-points, surface states and underside included, so they aren't the material's own. The dipole is the whole cell's, and is positive where its positive end is on top. The room above a site is the mean distance to the inhibitors' nearest heavy atom from points 1.5, 3 and 4.5 Å above it, each counted up to 6 Å. Positions are those of the precursor and the atoms that hold it, with the vacuum along +z.", "rates": "Rates are by transition-state theory, from each named method's energies on r²SCAN+rVV10's structures, with a value for each temperature. The spread is the range of the methods' logarithms. rev-vdW-DF2 and optB88-vdW are close kin, so their agreement shows little. Gases are ideal, with their translation, rigid rotation, symmetry number and spin. Calculated vibrations are r²SCAN+rVV10's harmonic ones, of the whole molecule and of the surface's light atoms that it engages. A small imaginary one counts as real, and any under 50 cm⁻¹ is raised to that. Estimated vibrations come from a rule of ours, which turns a gas's rigid motions into soft vibrations and is fitted to calculated ones, so their prefactors are only typical ones. On 919 calculated states, most of them outside that fit, it misses the free energy's thermal part by 12% on average (about 13-fold in a rate at 280 °C), and by far more with bulky ligands, so it's shifted to match a like calculated state where there is one. For a bulky precursor that is bonded or reacting on an insulator's layer, that shift instead comes from fits of ours to how tightly its structure is held, made on about 4,000 calculated states. With each face left out in turn, they miss those states' thermal part by 5% on average (about threefold in a rate at 250 °C). They're less sure in the most crowded states, and at a top that is no saddle. Every site is taken to cover 0.2 nm², to match the calculated one, to ignore its neighbours and to trap each molecule that strikes it while it's empty. Desorption follows from that by detailed balance. “At once” marks a constant over kT/h, about 10¹³ s⁻¹, where this theory fails and no spread is given. A reaction's rate is how fast an unreacted site is converted for good, if that were its only reaction. A product can fall back until its by-product leaves, or until a further step uses it up, which is assumed to take a second. Only the time that a site spends unreacted is counted, so a rate can exceed that step's. The rate includes the wait for a molecule, so it can't exceed the collisions, and methods that all reach that limit may still differ on the barrier. Tunnelling, other conformers and a weakly bound molecule's free gliding are left out, so the spread isn't the whole error. These are single steps on an ideal face, and not rates of growth."}, "known_errors": ["This method's transition states missed our check against measurements: r²SCAN+rVV10 put 18 of 19, mostly of small molecules on silicon and metals, lower against the gas than experiments do, and was off by 0.38 eV on average (76% of their mean size, or 3.7 decades in a rate at 250 °C), and rev-vdW-DF2 by 0.30 eV (59%). A second check judged r²SCAN+rVV10's mean errors by pass marks that we fixed beforehand. Its measurements are mostly of small molecules, and its desorptions mostly of weakly bound ones, near 200 K. The 55 free-energy barriers to desorption from metals were 22% off, mostly too high, which passes, but is no better than guessing one value for all (rev-vdW-DF2 was 30% off, mostly too low, and misses). Without Au and Ag r²SCAN+rVV10's error is 32%, which would miss. The 31 on bare oxides and graphite were 18% off, which passes (rev-vdW-DF2 was 29% off, and misses). The 20 prefactors of desorption were 1.5 decades off, mostly too high, which only just passes, but is no better than guessing one value for all. The 16 free-energy barriers to a first reaction on metals were 26% off, mostly too low, which misses (rev-vdW-DF2 was 26% off, mostly too low, and misses). The 14 free-energy barriers to a layer's decomposition on metals were 51% off, mostly too high, which misses, and is no better than guessing one value for all (rev-vdW-DF2 was 50% off, and misses). The worst was four times too high, in a perfect layer that left its fragments no free site, and 3 more layers gave no value. The 10 chances that a precursor reacts at a collision were 4.2 decades off, too high in 8, which misses, and is no better than guessing one value for all (rev-vdW-DF2 was 4.0 decades off, too high in 8, and misses). About half of those references are our estimates from the dose that saturates a face, whereas the calculation is for its best site. The 12 chances that H₂ or CH₄ reacts at a collision with a metal were 1.6 decades off, too high in 12, which passes (rev-vdW-DF2 was 1.0 decades off, too high in 10, and passes). The 43 full layers' densities were 27% off, which misses. On metals the outcome was right for 42 of 43 molecules that react on heating, and 18 of 27 that leave whole, which misses. Another 5 of its slowest cases hadn't ended. No rate was checked for a precursor of Mo, Ru or Hf, on a native oxide, or for any precursor on a layer.", "The layer is one packing in a small periodic cell, on an ideal slab, and a missing molecule repeats in every cell. A real layer has a range of gaps, and boundaries and dirt, and can spread aside to make room. A co-reactant can also change it, as by hydrolysing a silane's remaining ligands. So these numbers don't say whether a real film grows. No barrier in a layer has been checked against a measurement.", "Forty cases on layers were searched again, from another seed and with twice the effort. In r²SCAN+rVV10, 76 bound states moved by 0.06 eV on average (5% of the binding), and three were lower by 0.2 to 0.9 eV. 126 reactions' tops moved by 0.15 eV (13% of their mean distance from the gas's level): 12 were lower by 0.2 to 1.3 eV, and 14 higher by 0.2 to 1.0. So the fastest rate at 250 °C moved over a hundredfold on 17 of 75 faces. Both searches share their potentials and their rules for sites, and can miss the same path.", "Outside the rates, energies are electronic ones, extrapolated to no smearing, with no zero-point, thermal or entropy terms and no spin–orbit coupling. They hold for this slab and coverage, and the slab's size wasn't varied for this case.", "These are calculated steps on ideal slabs, and no forecast of whether or where a film grows, even where the methods agree. A rule that we built on such steps called 22 of 50 published cases of selective deposition rightly (44%), where always saying “no selectivity” gets 25.", "The SiO₂ slab isn't in its lowest form. The values here count from the slab as it was prepared, unless they say otherwise."], "doubts": ["This is one patch of 1.5 nm² of one glass, whose sites differ from each other and from other patches'. It has strained small rings, and hollows about 5 Å deep."], "on_the_full_layer": {"the_layer_alone": {"room_above_the_roomiest_site_Å": 3.2, "gap_eV": {"r²SCAN+rVV10": 5.7, "HSE06-D3(BJ)": 6.59}, "band_edges_from_the_vacuum_eV": {"r²SCAN+rVV10": {"highest_filled": -6.93, "lowest_empty": -1.22}, "HSE06-D3(BJ)": {"highest_filled": -7.57, "lowest_empty": -0.97}}, "dipole_e_Å": 0.06}, "binding": {"value": {"quantity": "adsorption energy of the whole precursor, which is negative where it binds", "eV": {"r²SCAN+rVV10": -0.44, "HSE06-D3(BJ)": -0.48, "optB88-vdW": -0.58, "rev-vdW-DF2": -0.38, "ωB97M-V": -0.52}, "agreement": "The slab's 5 methods with dispersion agree on the sign, and span 0.20 eV, or 45% of r²SCAN+rVV10's value."}, "held_by": "no bond or hydrogen bond, going by distances", "shortest_distances_Å": {"its H to the face's O": 2.38}, "height_of_its_In_above_the_undisturbed_layer's_highest_heavy_atom_Å": 1.4, "bader_charge_of_the_bound_molecule_e": 0.03}, "reactions": [{"sort": "exchange of its C₅H₅ with the face's O–H", "equation": "O–H* + InCp → O–In* + CpH", "outcome": "DFT converged a saddle, which in the learned potential leads from the whole precursor to the products. On the way in between the inhibitors, the potential found no hump that lay above both its own top of the reaction and a level 1.1 eV under the gas.", "values": [{"quantity": "energy of the saddle, from the layer and the gas apart", "eV": {"r²SCAN+rVV10": 1.1, "HSE06-D3(BJ)": 1.1, "optB88-vdW": 0.95, "rev-vdW-DF2": 1.22, "ωB97M-V": 1.12}, "agreement": "The slab's 5 methods with dispersion agree on the sign, and span 0.27 eV, or 25% of r²SCAN+rVV10's value."}, {"quantity": "barrier, from the bound precursor to the saddle", "eV": {"r²SCAN+rVV10": 1.54, "HSE06-D3(BJ)": 1.58, "optB88-vdW": 1.54, "rev-vdW-DF2": 1.59, "ωB97M-V": 1.64}, "agreement": "The slab's 5 methods with dispersion span 0.10 eV, or 6% of r²SCAN+rVV10's value."}, {"quantity": "that top less the same reaction's on the clean face, each from its own reactants apart, in its own cell and at its own best site, which needn't be the same one", "eV": {"r²SCAN+rVV10": 1.11, "HSE06-D3(BJ)": 1.15, "optB88-vdW": 1.15, "rev-vdW-DF2": 1.19, "ωB97M-V": 0.97}, "agreement": "The slab's 5 methods with dispersion agree on the sign, and span 0.22 eV, or 20% of r²SCAN+rVV10's value."}, {"quantity": "reaction energy with all the products on the surface, from the layer and the gas apart", "eV": {"r²SCAN+rVV10": -0.08, "HSE06-D3(BJ)": -0.2, "optB88-vdW": -0.32, "rev-vdW-DF2": -0.03, "ωB97M-V": -0.28}, "agreement": "The slab's 5 methods with dispersion agree on the sign, and span 0.29 eV, about a value near zero."}, {"quantity": "reaction energy with its last product in the gas, from the layer and the gas apart", "eV": {"r²SCAN+rVV10": 0.21, "HSE06-D3(BJ)": 0.13, "optB88-vdW": 0.05, "rev-vdW-DF2": 0.21, "ωB97M-V": 0.03}, "agreement": "The slab's 5 methods with dispersion agree on the sign, and span 0.18 eV, or 86% of r²SCAN+rVV10's value."}], "notes": ["HSE06-D3(BJ)'s values are less sure, since the program warned of the reaction's top and the products on the surface (dispersion reference change)."], "states": [{"state": "the reaction's top", "energy_eV": 1.1, "lengths_Å": {"H95–C152": 1.41, "In150–O94": 2.27, "O94–H95": 1.25, "In150–C151": 3.46, "In150–C152": 3.38, "In150–C153": 3.04, "In150–C154": 2.8, "In150–C155": 3.08}, "height_of_its_In_above_the_undisturbed_layer's_highest_heavy_atom_Å": -1.5, "bonded_neighbours_Å": {"O94": "H95 1.25, Si72 1.61, In150 2.27", "H95": "O94 1.25", "In150": "O94 2.27", "C152": "H157 1.08, C153 1.44, C151 1.44"}, "bader_charges_e": {"O94": -1.48, "H95": 0.45, "In150": 0.79, "C152": -0.2}, "gap_eV": {"r²SCAN+rVV10": 3.68, "HSE06-D3(BJ)": 4.28}, "dipole_e_Å": -0.2}, {"state": "the products on the surface", "energy_eV": -0.08, "lengths_Å": {"H95–C152": 1.1, "In150–O94": 2.14, "O94–H95": 4.73, "In150–C151": 5.47, "In150–C152": 4.51, "In150–C153": 4.01, "In150–C154": 4.74, "In150–C155": 5.57}, "height_of_its_In_above_the_undisturbed_layer's_highest_heavy_atom_Å": -1.6, "bonded_neighbours_Å": {"O94": "Si72 1.58, In150 2.14", "H95": "C152 1.10", "In150": "O94 2.14, O96 2.59", "C152": "H157 1.10, H95 1.10, C151 1.50, C153 1.50"}, "bader_charges_e": {"O94": -1.55, "H95": 0.04, "In150": 0.81, "C152": 0.01}, "gap_eV": {"r²SCAN+rVV10": 3.94, "HSE06-D3(BJ)": 4.71}, "dipole_e_Å": 0.17}, {"state": "the surface without what leaves", "energy_eV": 0.21, "lengths_Å": {"In150–O94": 2.13}, "height_of_its_In_above_the_undisturbed_layer's_highest_heavy_atom_Å": -1.6, "bonded_neighbours_Å": {"O94": "Si72 1.58, In150 2.13", "In150": "O94 2.13"}, "bader_charges_e": {"O94": -1.55, "In150": 0.81}, "gap_eV": {"r²SCAN+rVV10": 4.35, "HSE06-D3(BJ)": 4.98}, "dipole_e_Å": 0.21}], "positions_Å": {"the reaction's top": "Si72 8.28 6.64 14.78; O94 8.13 5.55 15.95; H95 7.80 6.08 17.03; In150 9.13 3.84 17.06; C151 6.62 5.54 18.72; C152 7.56 6.55 18.33; C153 8.81 6.20 18.96; C154 8.65 4.97 19.58; C155 7.28 4.56 19.43; H156 5.57 5.54 18.45; H157 7.29 7.56 18.07; H158 9.71 6.79 18.91; H159 9.40 4.43 20.14; H160 6.87 3.64 19.82"}}, {"sort": "an attack across the Si–O bond that anchors the inhibitor", "equation": "O–[C₃H₉Si]* + InCp → O–In* + [C₃H₉Si]C₅H₅", "outcome": "DFT converged a saddle, which in the learned potential leads from the whole precursor to the products. On the way in between the inhibitors, the potential found no hump that lay above both its own top of the reaction and a level 1.1 eV under the gas.", "values": [{"quantity": "energy of the saddle, from the layer and the gas apart", "eV": {"r²SCAN+rVV10": 2.07, "HSE06-D3(BJ)": 2.09, "optB88-vdW": 1.85, "rev-vdW-DF2": 2.09, "ωB97M-V": 2.02}, "agreement": "The slab's 5 methods with dispersion agree on the sign, and span 0.24 eV, or 12% of r²SCAN+rVV10's value."}, {"quantity": "barrier, from the bound precursor to the saddle", "eV": {"r²SCAN+rVV10": 2.51, "HSE06-D3(BJ)": 2.57, "optB88-vdW": 2.43, "rev-vdW-DF2": 2.46, "ωB97M-V": 2.54}, "agreement": "The slab's 5 methods with dispersion span 0.14 eV, or 6% of r²SCAN+rVV10's value."}, {"quantity": "reaction energy with all the products on the surface, from the layer and the gas apart", "eV": {"r²SCAN+rVV10": 0.78, "HSE06-D3(BJ)": 0.62, "optB88-vdW": 0.64, "rev-vdW-DF2": 0.75, "ωB97M-V": 0.71}, "agreement": "The slab's 5 methods with dispersion agree on the sign, and span 0.16 eV, or 21% of r²SCAN+rVV10's value."}, {"quantity": "reaction energy with its last product in the gas, from the layer and the gas apart", "eV": {"r²SCAN+rVV10": 1.25, "HSE06-D3(BJ)": 1.23, "optB88-vdW": 1.3, "rev-vdW-DF2": 1.19, "ωB97M-V": 1.24}, "agreement": "The slab's 5 methods with dispersion agree on the sign, and span 0.11 eV, or 9% of r²SCAN+rVV10's value."}], "notes": ["HSE06-D3(BJ)'s values are less sure, since the program warned of the reaction's top (dispersion reference change)."], "states": [{"state": "the reaction's top", "energy_eV": 2.07, "lengths_Å": {"Si111–C151": 2.16, "In150–O96": 2.36, "Si111–O96": 2.14, "In150–C151": 3.41, "In150–C152": 3.16, "In150–C153": 2.75, "In150–C154": 2.79, "In150–C155": 3.19}, "height_of_its_In_above_the_undisturbed_layer's_highest_heavy_atom_Å": -1.3, "bonded_neighbours_Å": {"O96": "Si74 1.62, Si111 2.14, In150 2.36", "Si111": "C112 1.88, C116 1.91, C120 1.91, C151 2.16, O96 2.14", "In150": "O96 2.36", "C151": "H156 1.09, C155 1.46, C152 1.46, Si111 2.16"}, "bader_charges_e": {"O96": -1.59, "Si111": 2.85, "In150": 0.78, "C151": -0.39}, "gap_eV": {"r²SCAN+rVV10": 3.86, "HSE06-D3(BJ)": 4.53}, "dipole_e_Å": -0.09}, {"state": "the products on the surface", "energy_eV": 0.78, "lengths_Å": {"Si111–C151": 1.93, "In150–O96": 2.16, "Si111–O96": 4.76, "In150–C151": 4.94, "In150–C152": 4.62, "In150–C153": 3.71, "In150–C154": 3.44, "In150–C155": 4.28}, "height_of_its_In_above_the_undisturbed_layer's_highest_heavy_atom_Å": -1.4, "bonded_neighbours_Å": {"O96": "Si74 1.58, In150 2.16", "Si111": "C120 1.86, C112 1.87, C116 1.87, C151 1.93", "In150": "O96 2.16", "C151": "H156 1.10, C155 1.48, C152 1.48, Si111 1.93"}, "bader_charges_e": {"O96": -1.55, "Si111": 2.92, "In150": 0.83, "C151": -0.62}, "gap_eV": {"r²SCAN+rVV10": 4.0, "HSE06-D3(BJ)": 4.77}, "dipole_e_Å": 0.05}, {"state": "the surface without what leaves", "energy_eV": 1.25, "lengths_Å": {"In150–O96": 2.16}, "height_of_its_In_above_the_undisturbed_layer's_highest_heavy_atom_Å": -1.5, "bonded_neighbours_Å": {"O96": "Si74 1.58, In150 2.16", "In150": "O96 2.16"}, "bader_charges_e": {"O96": -1.55, "In150": 0.82}, "gap_eV": {"r²SCAN+rVV10": 4.67, "HSE06-D3(BJ)": 5.28}, "dipole_e_Å": 0.0}]}], "rates": {"celsius": [150, 250, 350], "gas_pressure_Pa": 10, "log10_collisions_with_a_site_per_second": [4.3, 4.2, 4.2], "the_whole_molecule": {"vibrations": "estimated", "entropy_of_adsorption_J_per_mol_K_at_250_C_and_1_bar": -155, "desorption": {"log10_prefactor_per_second_at_250_C": 16.1, "arrhenius_activation_energy_eV_at_250_C": {"r²SCAN+rVV10": 0.32, "optB88-vdW": 0.47, "HSE06-D3(BJ)": 0.37, "ωB97M-V": 0.41}, "log10_rate_constant_per_second": {"r²SCAN+rVV10": [12.2, 13.0, "at once"], "rev-vdW-DF2": ["at once", "at once", "at once"], "optB88-vdW": [10.5, 11.6, 12.3], "HSE06-D3(BJ)": [11.7, 12.6, 13.1], "ωB97M-V": [11.2, 12.2, 12.8]}}, "log10_share_of_sites_taken_if_it_did_not_react": {"r²SCAN+rVV10": [-8.0, -8.8, -9.3], "rev-vdW-DF2": [-8.7, -9.3, -9.8], "optB88-vdW": [-6.2, -7.3, -8.1], "HSE06-D3(BJ)": [-7.4, -8.3, -8.9], "ωB97M-V": [-7.0, -8.0, -8.6], "spread": [2.5, 2.0, 1.7]}}, "reactions": [{"equation": "O–H* + InCp → O–In* + CpH", "vibrations": "estimated", "over_its_transition_state_from_the_bound_molecule": {"log10_prefactor_per_second_at_250_C": 12.2, "arrhenius_activation_energy_eV_at_250_C": {"r²SCAN+rVV10": 1.41, "rev-vdW-DF2": 1.46, "optB88-vdW": 1.4, "HSE06-D3(BJ)": 1.45, "ωB97M-V": 1.51}, "log10_rate_constant_per_second": {"r²SCAN+rVV10": [-4.5, -1.3, 0.9], "rev-vdW-DF2": [-5.1, -1.8, 0.4], "optB88-vdW": [-4.5, -1.3, 0.9], "HSE06-D3(BJ)": [-5.1, -1.8, 0.5], "ωB97M-V": [-5.8, -2.3, 0.0], "spread": [1.3, 1.0, 0.9]}}, "log10_reverse_rate_constant_per_second": {"r²SCAN+rVV10": [-1.1, 1.3, 2.9], "rev-vdW-DF2": [-2.0, 0.6, 2.4], "optB88-vdW": [-2.3, 0.4, 2.2], "HSE06-D3(BJ)": [-2.5, 0.1, 2.0], "ωB97M-V": [-3.8, -0.9, 1.1], "spread": [2.7, 2.2, 1.8]}, "desorption_of_its_by_product": {"log10_rate_constant_per_second": {"r²SCAN+rVV10": ["at once", "at once", "at once"], "rev-vdW-DF2": ["at once", "at once", "at once"], "optB88-vdW": [12.5, "at once", "at once"], "HSE06-D3(BJ)": ["at once", "at once", "at once"], "ωB97M-V": ["at once", "at once", "at once"]}}, "log10_chance_that_a_colliding_molecule_reacts_before_it_leaves": {"r²SCAN+rVV10": [-16.7, -14.3, -12.6], "rev-vdW-DF2": [-18.1, -15.4, -13.5], "optB88-vdW": [-15.0, -12.9, -11.4], "HSE06-D3(BJ)": [-16.7, -14.3, -12.6], "ωB97M-V": [-17.0, -14.5, -12.8], "spread": [3.1, 2.5, 2.1]}, "log10_rate_per_site_per_second_if_it_were_the_only_reaction": {"r²SCAN+rVV10": [-12.5, -10.1, -8.4], "rev-vdW-DF2": [-13.8, -11.2, -9.3], "optB88-vdW": [-10.7, -8.6, -7.2], "HSE06-D3(BJ)": [-12.5, -10.1, -8.4], "ωB97M-V": [-12.7, -10.3, -8.6], "spread": [3.1, 2.6, 2.1]}}, {"equation": "O–[C₃H₉Si]* + InCp → O–In* + [C₃H₉Si]C₅H₅, where the inhibitor's group is in square brackets", "vibrations": "estimated", "over_its_transition_state_from_the_bound_molecule": {"log10_prefactor_per_second_at_250_C": 12.4, "log10_rate_constant_per_second": {"r²SCAN+rVV10": [-17.0, -11.4, -7.6], "rev-vdW-DF2": [-16.5, -11.0, -7.2], "optB88-vdW": [-16.1, -10.6, -6.9], "HSE06-D3(BJ)": [-17.8, -12.0, -8.1], "ωB97M-V": [-17.4, -11.7, -7.9], "spread": [1.7, 1.4, 1.2]}}, "log10_rate_per_site_per_second_if_it_were_the_only_reaction": {"r²SCAN+rVV10": [-25.0, -20.1, -16.8], "rev-vdW-DF2": [-25.2, -20.3, -17.0], "optB88-vdW": [-22.3, -18.0, -15.0], "HSE06-D3(BJ)": [-25.2, -20.3, -17.0], "ωB97M-V": [-24.4, -19.7, -16.5], "spread": [2.9, 2.3, 2.0]}}]}}, "on_the_layer_with_one_molecule_missing": {"the_layer_alone": {"room_above_the_roomiest_site_Å": 4.3, "gap_eV": {"r²SCAN+rVV10": 5.64, "HSE06-D3(BJ)": 6.53}, "band_edges_from_the_vacuum_eV": {"r²SCAN+rVV10": {"highest_filled": -7.07, "lowest_empty": -1.43}, "HSE06-D3(BJ)": {"highest_filled": -7.71, "lowest_empty": -1.18}}, "dipole_e_Å": -0.1}, "binding": {"value": {"quantity": "adsorption energy of the whole precursor, which is negative where it binds", "eV": {"r²SCAN+rVV10": -0.58, "HSE06-D3(BJ)": -0.66, "optB88-vdW": -0.76, "rev-vdW-DF2": -0.54, "ωB97M-V": -0.67}, "agreement": "The slab's 5 methods with dispersion agree on the sign, and span 0.22 eV, or 38% of r²SCAN+rVV10's value."}, "held_by": "no bond or hydrogen bond, going by distances", "shortest_distances_Å": {"its In to the face's O": 3.32}, "height_of_its_In_above_the_undisturbed_layer's_highest_heavy_atom_Å": 0.5, "bader_charge_of_the_bound_molecule_e": 0.03}, "reactions": [{"sort": "exchange of its C₅H₅ with the face's O–H", "equation": "O–H* + InCp → O–In* + CpH", "outcome": "DFT converged a saddle, which in the learned potential leads from the whole precursor to the products. On the way in between the inhibitors, the potential found no hump that lay above both its own top of the reaction and a level 1.1 eV under the gas.", "values": [{"quantity": "energy of the saddle, from the layer and the gas apart", "eV": {"r²SCAN+rVV10": 0.32, "HSE06-D3(BJ)": 0.26, "optB88-vdW": 0.1, "rev-vdW-DF2": 0.32, "ωB97M-V": 0.47}, "agreement": "The slab's 5 methods with dispersion agree on the sign, and span 0.37 eV, or 116% of r²SCAN+rVV10's value."}, {"quantity": "barrier, from the bound precursor to the saddle", "eV": {"r²SCAN+rVV10": 0.9, "HSE06-D3(BJ)": 0.92, "optB88-vdW": 0.86, "rev-vdW-DF2": 0.86, "ωB97M-V": 1.13}, "agreement": "The slab's 5 methods with dispersion span 0.27 eV, or 30% of r²SCAN+rVV10's value."}, {"quantity": "that top less the same reaction's on the clean face, each from its own reactants apart, in its own cell and at its own best site, which needn't be the same one", "eV": {"r²SCAN+rVV10": 0.33, "HSE06-D3(BJ)": 0.31, "optB88-vdW": 0.29, "rev-vdW-DF2": 0.29, "ωB97M-V": 0.32}, "agreement": "The slab's 5 methods with dispersion agree on the sign, and span 0.04 eV, or 12% of r²SCAN+rVV10's value."}, {"quantity": "reaction energy with all the products on the surface, from the layer and the gas apart", "eV": {"r²SCAN+rVV10": -0.28, "HSE06-D3(BJ)": -0.42, "optB88-vdW": -0.56, "rev-vdW-DF2": -0.25, "ωB97M-V": -0.41}, "agreement": "The slab's 5 methods with dispersion agree on the sign, and span 0.31 eV, or 111% of r²SCAN+rVV10's value."}, {"quantity": "reaction energy with its last product in the gas, from the layer and the gas apart", "eV": {"r²SCAN+rVV10": 0.22, "HSE06-D3(BJ)": 0.15, "optB88-vdW": 0.11, "rev-vdW-DF2": 0.25, "ωB97M-V": 0.14}, "agreement": "The slab's 5 methods with dispersion agree on the sign, and span 0.14 eV, or 64% of r²SCAN+rVV10's value."}], "states": [{"state": "the reaction's top", "energy_eV": 0.32, "lengths_Å": {"H98–C140": 1.4, "In138–O97": 2.29, "O97–H98": 1.24, "In138–C139": 3.27, "In138–C140": 3.45, "In138–C141": 3.24, "In138–C142": 2.79, "In138–C143": 2.82}, "height_of_its_In_above_the_undisturbed_layer's_highest_heavy_atom_Å": -0.2, "bonded_neighbours_Å": {"O97": "H98 1.24, Si79 1.61, In138 2.29", "H98": "O97 1.24, C140 1.40", "In138": "O97 2.29", "C140": "H145 1.09, H98 1.40, C141 1.44, C139 1.44"}, "bader_charges_e": {"O97": -1.48, "H98": 0.45, "In138": 0.73, "C140": -0.2}, "gap_eV": {"r²SCAN+rVV10": 3.68, "HSE06-D3(BJ)": 4.3}, "dipole_e_Å": -0.12}, {"state": "the products on the surface", "energy_eV": -0.28, "lengths_Å": {"H98–C140": 1.1, "In138–O97": 2.12, "O97–H98": 3.83, "In138–C139": 6.1, "In138–C140": 5.2, "In138–C141": 4.16, "In138–C142": 4.62, "In138–C143": 5.8}, "height_of_its_In_above_the_undisturbed_layer's_highest_heavy_atom_Å": -0.9, "bonded_neighbours_Å": {"O97": "Si79 1.58, In138 2.12", "H98": "C140 1.10", "In138": "O97 2.12, O94 2.48", "C140": "H98 1.10, H145 1.10, C139 1.49, C141 1.50"}, "bader_charges_e": {"O97": -1.56, "H98": 0.06, "In138": 0.79, "C140": 0.01}, "gap_eV": {"r²SCAN+rVV10": 3.79, "HSE06-D3(BJ)": 4.54}, "dipole_e_Å": -0.05}, {"state": "the surface without what leaves", "energy_eV": 0.22, "lengths_Å": {"In138–O97": 2.1}, "height_of_its_In_above_the_undisturbed_layer's_highest_heavy_atom_Å": -0.9, "bonded_neighbours_Å": {"O97": "Si79 1.57, In138 2.10", "In138": "O97 2.10, O94 2.47"}, "bader_charges_e": {"O97": -1.56, "In138": 0.79}, "gap_eV": {"r²SCAN+rVV10": 4.29, "HSE06-D3(BJ)": 4.88}, "dipole_e_Å": -0.01}], "positions_Å": {"the reaction's top": "Si79 11.26 6.58 14.91; O97 11.56 5.49 16.07; H98 12.60 5.75 16.70; In138 10.27 5.35 17.96; C139 12.99 7.14 18.28; C140 13.63 6.05 17.59; C141 13.44 4.89 18.42; C142 12.62 5.23 19.48; C143 12.34 6.64 19.39; H144 12.97 8.17 17.94; H145 14.46 6.18 16.90; H146 13.82 3.90 18.20; H147 12.27 4.56 20.26; H148 11.75 7.20 20.10"}}, {"sort": "an attack across the Si–O bond that anchors the inhibitor", "equation": "O–[C₃H₉Si]* + InCp → O–In* + [C₃H₉Si]C₅H₅", "outcome": "DFT converged a saddle, which in the learned potential leads from the whole precursor to the products. On the way in between the inhibitors, the potential found no hump that lay above both its own top of the reaction and a level 1.1 eV under the gas.", "values": [{"quantity": "energy of the saddle, from the layer and the gas apart", "eV": {"r²SCAN+rVV10": 2.06, "HSE06-D3(BJ)": 2.08, "optB88-vdW": 1.85, "rev-vdW-DF2": 2.06, "ωB97M-V": 2.06}, "agreement": "The slab's 5 methods with dispersion agree on the sign, and span 0.23 eV, or 11% of r²SCAN+rVV10's value."}, {"quantity": "barrier, from the bound precursor to the saddle", "eV": {"r²SCAN+rVV10": 2.64, "HSE06-D3(BJ)": 2.74, "optB88-vdW": 2.61, "rev-vdW-DF2": 2.6, "ωB97M-V": 2.73}, "agreement": "The slab's 5 methods with dispersion span 0.14 eV, or 5% of r²SCAN+rVV10's value."}, {"quantity": "reaction energy with all the products on the surface, from the layer and the gas apart", "eV": {"r²SCAN+rVV10": 0.59, "HSE06-D3(BJ)": 0.36, "optB88-vdW": 0.35, "rev-vdW-DF2": 0.55, "ωB97M-V": 0.54}, "agreement": "The slab's 5 methods with dispersion agree on the sign, and span 0.24 eV, or 41% of r²SCAN+rVV10's value."}, {"quantity": "reaction energy with its last product in the gas, from the layer and the gas apart", "eV": {"r²SCAN+rVV10": 1.38, "HSE06-D3(BJ)": 1.28, "optB88-vdW": 1.38, "rev-vdW-DF2": 1.26, "ωB97M-V": 1.41}, "agreement": "The slab's 5 methods with dispersion agree on the sign, and span 0.15 eV, or 11% of r²SCAN+rVV10's value."}], "notes": ["HSE06-D3(BJ)'s values are less sure, since the program warned of the reaction's top (dispersion reference change)."], "states": [{"state": "the reaction's top", "energy_eV": 2.06, "lengths_Å": {"Si112–C139": 2.36, "In138–O96": 2.46, "Si112–O96": 2.04, "In138–C139": 3.06, "In138–C140": 2.8, "In138–C141": 2.7, "In138–C142": 2.86, "In138–C143": 3.1}, "height_of_its_In_above_the_undisturbed_layer's_highest_heavy_atom_Å": -0.1, "bonded_neighbours_Å": {"O96": "Si74 1.62, Si112 2.04, In138 2.46", "Si112": "C113 1.88, C121 1.89, C117 1.92, C139 2.36, O96 2.04", "In138": "O96 2.46, C141 2.70", "C139": "H144 1.08, C143 1.44, C140 1.45, Si112 2.36"}, "bader_charges_e": {"O96": -1.61, "Si112": 2.82, "In138": 0.74, "C139": -0.32}, "gap_eV": {"r²SCAN+rVV10": 3.88, "HSE06-D3(BJ)": 4.5}, "dipole_e_Å": -0.02}, {"state": "the products on the surface", "energy_eV": 0.59, "lengths_Å": {"Si112–C139": 1.93, "In138–O96": 2.17, "Si112–O96": 4.07, "In138–C139": 4.38, "In138–C140": 3.36, "In138–C141": 3.27, "In138–C142": 4.27, "In138–C143": 4.85}, "height_of_its_In_above_the_undisturbed_layer's_highest_heavy_atom_Å": 0.0, "bonded_neighbours_Å": {"O96": "Si74 1.59, In138 2.17", "Si112": "C117 1.86, C121 1.86, C113 1.88, C139 1.93", "In138": "O96 2.17", "C139": "H144 1.10, C140 1.48, C143 1.48, Si112 1.93"}, "bader_charges_e": {"O96": -1.55, "Si112": 2.91, "In138": 0.78, "C139": -0.61}, "gap_eV": {"r²SCAN+rVV10": 3.6, "HSE06-D3(BJ)": 4.25}, "dipole_e_Å": 0.15}, {"state": "the surface without what leaves", "energy_eV": 1.38, "lengths_Å": {"In138–O96": 2.11}, "height_of_its_In_above_the_undisturbed_layer's_highest_heavy_atom_Å": 0.0, "bonded_neighbours_Å": {"O96": "Si74 1.59, In138 2.11", "In138": "O96 2.11"}, "bader_charges_e": {"O96": -1.54, "In138": 0.79}, "gap_eV": {"r²SCAN+rVV10": 4.55, "HSE06-D3(BJ)": 5.13}, "dipole_e_Å": 0.25}]}], "rates": {"celsius": [150, 250, 350], "gas_pressure_Pa": 10, "log10_collisions_with_a_site_per_second": [4.3, 4.2, 4.2], "the_whole_molecule": {"vibrations": "estimated", "entropy_of_adsorption_J_per_mol_K_at_250_C_and_1_bar": -155, "desorption": {"log10_prefactor_per_second_at_250_C": 16.1, "arrhenius_activation_energy_eV_at_250_C": {"r²SCAN+rVV10": 0.47, "rev-vdW-DF2": 0.43, "optB88-vdW": 0.65, "HSE06-D3(BJ)": 0.55, "ωB97M-V": 0.55}, "log10_rate_constant_per_second": {"r²SCAN+rVV10": [10.5, 11.6, 12.3], "rev-vdW-DF2": [11.0, 12.0, 12.6], "optB88-vdW": [8.4, 9.9, 10.9], "HSE06-D3(BJ)": [9.5, 10.8, 11.6], "ωB97M-V": [9.5, 10.8, 11.6], "spread": [2.6, 2.1, 1.7]}}, "log10_share_of_sites_taken_if_it_did_not_react": {"r²SCAN+rVV10": [-6.2, -7.4, -8.1], "rev-vdW-DF2": [-6.7, -7.7, -8.4], "optB88-vdW": [-4.1, -5.7, -6.7], "HSE06-D3(BJ)": [-5.3, -6.6, -7.5], "ωB97M-V": [-5.2, -6.5, -7.4], "spread": [2.6, 2.0, 1.7]}}, "reactions": [{"equation": "O–H* + InCp → O–In* + CpH", "vibrations": "calculated and estimated", "over_its_transition_state_from_the_bound_molecule": {"log10_prefactor_per_second_at_250_C": 12.8, "arrhenius_activation_energy_eV_at_250_C": {"r²SCAN+rVV10": 0.77, "rev-vdW-DF2": 0.73, "optB88-vdW": 0.72, "HSE06-D3(BJ)": 0.79, "ωB97M-V": 1.0}, "log10_rate_constant_per_second": {"r²SCAN+rVV10": [3.7, 5.4, 6.6], "rev-vdW-DF2": [4.2, 5.8, 6.9], "optB88-vdW": [4.2, 5.9, 7.0], "HSE06-D3(BJ)": [3.4, 5.2, 6.4], "ωB97M-V": [0.9, 3.2, 4.7], "spread": [3.3, 2.7, 2.3]}}, "log10_reverse_rate_constant_per_second": {"r²SCAN+rVV10": [6.9, 8.0, 8.7], "rev-vdW-DF2": [7.3, 8.3, 9.0], "optB88-vdW": [6.3, 7.5, 8.3], "HSE06-D3(BJ)": [5.9, 7.2, 8.1], "ωB97M-V": [3.6, 5.4, 6.5], "spread": [3.7, 2.9, 2.5]}, "desorption_of_its_by_product": {"log10_prefactor_per_second_at_250_C": 16.0, "arrhenius_activation_energy_eV_at_250_C": {"r²SCAN+rVV10": 0.39, "rev-vdW-DF2": 0.38, "optB88-vdW": 0.56, "HSE06-D3(BJ)": 0.46, "ωB97M-V": 0.43}, "log10_rate_constant_per_second": {"r²SCAN+rVV10": [11.4, 12.3, 12.9], "rev-vdW-DF2": [11.5, 12.4, 12.9], "optB88-vdW": [9.4, 10.7, 11.5], "HSE06-D3(BJ)": [10.6, 11.6, 12.3], "ωB97M-V": [10.9, 11.9, 12.5], "spread": [2.1, 1.7, 1.4]}}, "log10_chance_that_a_colliding_molecule_reacts_before_it_leaves": {"r²SCAN+rVV10": [-6.8, -6.2, -5.7], "rev-vdW-DF2": [-6.8, -6.2, -5.7], "optB88-vdW": [-4.2, -4.0, -3.9], "HSE06-D3(BJ)": [-6.1, -5.6, -5.2], "ωB97M-V": [-8.6, -7.6, -6.9], "spread": [4.4, 3.6, 3.0]}, "log10_rate_per_site_per_second_if_it_were_the_only_reaction": {"r²SCAN+rVV10": [-2.5, -1.9, -1.5], "rev-vdW-DF2": [-2.5, -1.9, -1.5], "optB88-vdW": [0.1, 0.2, 0.3], "HSE06-D3(BJ)": [-1.8, -1.4, -1.0], "ωB97M-V": [-4.3, -3.4, -2.7], "spread": [4.4, 3.6, 3.0]}}, {"equation": "O–[C₃H₉Si]* + InCp → O–In* + [C₃H₉Si]C₅H₅, where the inhibitor's group is in square brackets", "vibrations": "estimated", "over_its_transition_state_from_the_bound_molecule": {"log10_prefactor_per_second_at_250_C": 12.5, "log10_rate_constant_per_second": {"r²SCAN+rVV10": [-18.5, -12.6, -8.5], "rev-vdW-DF2": [-18.0, -12.2, -8.2], "optB88-vdW": [-18.1, -12.3, -8.3], "HSE06-D3(BJ)": [-19.7, -13.5, -9.3], "ωB97M-V": [-19.5, -13.4, -9.2], "spread": [1.7, 1.3, 1.1]}}, "log10_rate_per_site_per_second_if_it_were_the_only_reaction": {"r²SCAN+rVV10": [-24.7, -19.9, -16.6], "rev-vdW-DF2": [-24.7, -19.9, -16.6], "optB88-vdW": [-22.2, -17.9, -15.0], "HSE06-D3(BJ)": [-24.9, -20.1, -16.8], "ωB97M-V": [-24.7, -19.9, -16.6], "spread": [2.7, 2.2, 1.8]}}]}}, "run_times": ["annealing of the layer with the learned potential PET-MAD and D3(BJ), 2 runs (137 to 149 atoms): 374 to 556 s each on 16 vCPUs (AMD EPYC).", "search for the precursor's poses on the layer with the learned potential PET-MAD and D3(BJ), 2 runs (148 to 160 atoms): 1,073 to 1,180 s each on 16 vCPUs (AMD EPYC).", "search for the precursor's reaction in the layer with the learned potential PET-MAD and D3(BJ), 4 runs (148 to 160 atoms): 1,748 to 3,741 s each on 16 vCPUs (AMD EPYC, Intel Xeon).", "r²SCAN+rVV10 relaxation of a molecule in the DFT code, with the learned potential PET-MAD choosing the steps, 4 runs (11 to 23 atoms): 29 to 60 s each on 8 vCPUs (AMD EPYC, Intel Xeon).", "r²SCAN+rVV10 single point of a molecule in the DFT code, with a search for lower electronic states, 4 runs (11 to 23 atoms): 34 to 114 s each on 8 vCPUs (AMD EPYC, Intel Xeon).", "r²SCAN+rVV10 relaxation, with the learned potential PET-MAD choosing the steps, 21 runs (125 to 160 atoms): 31 to 150 s each on 16 vCPUs (AMD EPYC, Intel Xeon).", "anneals by molecular dynamics, and relaxations with a learned potential, and not DFT, 6 runs (148 to 160 atoms): 110 to 168 s each on one shared H100.", "r²SCAN+rVV10 single point, with a search for lower electronic states, 16 runs (125 to 160 atoms): 57 to 296 s each on 16 vCPUs (AMD EPYC, Intel Xeon).", "r²SCAN+rVV10 search for a saddle in the DFT code, with the learned potential PET-MAD choosing the steps, 5 runs (148 to 160 atoms): 145 to 404 s each on 16 vCPUs (AMD EPYC, Intel Xeon).", "rev-vdW-DF2 single point, with a search for lower electronic states, 2 runs (137 to 149 atoms): 59 to 65 s each on 16 vCPUs (AMD EPYC).", "optB88-vdW single point, with a search for lower electronic states, 2 runs (137 to 149 atoms): 66 to 127 s each on 16 vCPUs (Intel Xeon).", "HSE06-D3(BJ) single point, with a search for lower electronic states, 2 runs (137 to 149 atoms): 14 to 16 s each on one H200.", "ωB97M-V single point, with a search for lower electronic states, 2 runs (137 to 149 atoms): 24 to 26 s each on one H200.", "rev-vdW-DF2 single point of a molecule in the DFT code, with a search for lower electronic states, 4 runs (11 to 23 atoms): 24 to 48 s each on 8 vCPUs (AMD EPYC, Intel Xeon).", "optB88-vdW single point of a molecule in the DFT code, with a search for lower electronic states, 4 runs (11 to 23 atoms): 17 to 52 s each on 8 vCPUs (AMD EPYC, Intel Xeon).", "HSE06-D3(BJ) single point of a molecule in the DFT code, with a search for lower electronic states, 2 runs (11 atoms): 21 to 39 s each on 8 vCPUs (AMD EPYC).", "ωB97M-V single point of a molecule in the DFT code, with a search for lower electronic states, 2 runs (11 atoms): 65 to 68 s each on 8 vCPUs (AMD EPYC).", "HSE06-D3(BJ) single point of a molecule in the DFT code, with a search for lower electronic states, 2 runs (23 atoms): 42 to 71 s each on 16 vCPUs (AMD EPYC).", "ωB97M-V single point of a molecule in the DFT code, with a search for lower electronic states, 2 runs (23 atoms): 124 to 136 s each on 16 vCPUs (AMD EPYC, Intel Xeon).", "rev-vdW-DF2 single points on 7 structures in the DFT code, with a search for lower electronic states, 2 runs (148 to 160 atoms): 621 to 628 s each on 16 vCPUs (AMD EPYC, Intel Xeon).", "optB88-vdW single points on 7 structures in the DFT code, with a search for lower electronic states, 2 runs (148 to 160 atoms): 257 to 796 s each on 16 vCPUs (AMD EPYC, Intel Xeon).", "HSE06-D3(BJ) single points on 7 structures in the DFT code, with a search for lower electronic states, 2 runs (148 to 160 atoms): 2,010 to 3,213 s each on 16 vCPUs (AMD EPYC, Intel Xeon).", "ωB97M-V single points on 7 structures in the DFT code, with a search for lower electronic states, 2 runs (148 to 160 atoms): 7,237 to 8,311 s each on 16 vCPUs (AMD EPYC, Intel Xeon).", "r²SCAN+rVV10 force constants by finite differences in the DFT code, 2 runs (137 to 148 atoms): 168 to 1,558 s each on 16 vCPUs (AMD EPYC).", "r²SCAN+rVV10 force constants by finite differences in the DFT code (11 atoms): 579 s on 8 vCPUs (Intel Xeon)."]}